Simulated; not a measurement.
{"layers_of": "P(CH3)3", "formula": "PC3H9", "series": "Only the coverage changes.", "face": "θ-CuAl₂(101)", "about": "Part of a network of reactions for the thermal atomic layer deposition of CuAl2 on itself. The slab was cut from the crystal at rev-vdW-DF2's lattice (a = 6.044, c = 4.870 Å), and is 6.3 Å thick, with its lowest 42% of atoms held and Al and Cu outermost. In rev-vdW-DF2 its surface energy is 20% above that of the lowest face that was tried, (001), at chemical potentials midway between those of the film's equilibria with its two neighbouring solids. In rev-vdW-DF2's tests of this slab with Cl, CO and an adatom, a finer k-mesh than the energies' moved an energy of adsorption by up to 0.03 eV (2.5%), a wider cell (where the site was the same) by 0.01 eV (1.1%), and more held layers by 0.11 eV (10.4%), where the percentages are of those energies' mean size. By rev-vdW-DF2's static energies this ending would take up more Al even at the film's Al-poor limit, so a lone fragment here binds to a face that would probably be partly covered. The film is taken to be this form of the crystal, though it may grow in another, or be amorphous.", "method": "Plane-wave PAW DFT in our DFT code. rev-vdW-DF2 made the structures and vibrations, from starts that learned potentials proposed, and r²SCAN+rVV10, optB88-vdW and RPBE are single points on those structures. optB88-vdW is close kin to rev-vdW-DF2, so their agreement shows little. RPBE has no dispersion, so it binds large fragments too weakly, to the slab and to each other. A star marks what is adsorbed. Energies are electronic, with no zero-point energy unless they say so. PET-MAD ran with D3 dispersion. The slab is Al48Cu24, with its lowest 30 atoms held, in a cell of 1.41 nm² by 25 Å, with a dipole correction. Its k-mesh is 2×2 shifted for structures and 3×3 shifted for energies, which are extrapolated from a Gaussian smearing of 0.2 eV. Each energy had a search for lower electronic states. rev-vdW-DF2's also tested for a magnet, and the other methods have spin only where it found one. Each layer is the lowest that was found with every copy whole and touching the slab, and with no atom of the slab over about 1.8 Å from its site. It has to repeat with the cell, so an order that doesn't fit is missed. Copies may not come within bonding distance, of about 1.25 single bonds, except by metal, Si or B atoms, or as bare P. Nothing here tests a layer against breaking up, or against a compound of the film.", "known_errors": ["Against 9 binding energies of H, O and small molecules on Ru, Rh and Ir, derived from measurements, the mean absolute error was 0.33 eV (29% of the mean size) in rev-vdW-DF2, 0.49 (43%) in r²SCAN+rVV10, 0.33 (29%) in optB88-vdW and 0.29 (25%) in RPBE. In rev-vdW-DF2, all of them were too strong. RPBE's error is mostly that of NH₃ and two alkanes, which it binds too weakly or not at all. In rev-vdW-DF2, 7 differences between them of over 0.2 eV (0.61 on average) were 25% off, and 100% had the right sign. So rev-vdW-DF2 missed our pass mark (0.2 eV and 25%, with differences under 50% off and 85% right in sign). Trends between faces are barely tested. No measured case had a halogen, a precursor or a large ligand, or was on Mo or a compound.", "Against the 7 densest layers seen in vacuum on Ru and Rh, the mean absolute error was 0.10 of a layer (17% of the mean size) in rev-vdW-DF2, 0.14 (23%) in r²SCAN+rVV10, 0.10 (17%) in optB88-vdW and 0.08 (14%) in RPBE. Ours end where one more molecule binds by under 30 kT, partly at assumed temperatures, and Cl's and Br's were 56% and 31% too dense in rev-vdW-DF2, though slow sticking may limit the measured ones. Against 2 measured falls of binding with coverage on Ru, the mean absolute error was 0.18 eV (41% of the mean size) in rev-vdW-DF2, 0.15 (34%) in r²SCAN+rVV10, 0.18 (40%) in optB88-vdW and 0.07 (16%) in RPBE. So rev-vdW-DF2 met our pass mark (20% in the layers, and 0.2 eV and 50% in the falls). No measured case was of a large ligand, or on Mo or a compound.", "For 42 random fragments and faces, a search twice as long from another seed differed by 0.010 eV a copy on average over 216 counts (4% of their mean change with coverage), and 0.24 at worst, where no atom of the slab had moved by over 0.8 Å. Where one had, it was 0.037 eV a copy on average over 69 counts (11% of their mean change with coverage), and 0.23 at worst.", "In 54 random cases with no spin in the narrower cells, VASP's r²SCAN+rVV10 gave the changes in a copy's mean energy with coverage within 0.011 eV of this program's on average (2.4% of their mean size), and 0.05 eV at worst."], "search": "At each count the learned potential PET-MAD began 64 to 96 relaxations, of ordered and random arrangements and of changes to the lowest. Another learned potential also ranked the lowest, with short anneals. DFT relaxed up to 5 of each count, and a lower one may exist.", "reaction": "P(CH3)3(g) → P(CH3)3*", "how_to_read": "A further copy's energy is the mean for those added since the row before. Structures have z from the clean slab's highest atom, and leave out H. Distances between copies leave out H.", "clean_face_in_rev-vdW-DF2": {"sides_Å": [[12.09, 0.0], [-3.02, 11.64]], "repeats_of_its_smallest_cell": 6, "work_function_eV": 4.6, "highest_atoms_Å": "Cu -0.02 5.92 -2.20; Cu 6.03 5.92 -2.20; Cu 3.01 2.04 -2.20; Cu 9.05 2.04 -2.20; Cu 9.05 9.81 -2.20; Cu 3.01 9.81 -2.20; Al 10.03 4.37 -1.84; Al 3.99 4.37 -1.84; Al 0.96 0.49 -1.84; Al 7.01 0.49 -1.84; Al 7.01 8.26 -1.84; Al 0.96 8.26 -1.84; Al 2.02 5.88 -0.70; Al 8.06 5.88 -0.70; Al 5.04 2.00 -0.70; Al 11.09 1.99 -0.70; Al -1.00 9.76 -0.70; Al 5.04 9.76 -0.70; Cu 0.02 4.31 -0.32; Cu 6.06 4.31 -0.31; Cu 3.04 0.43 -0.31; Cu 9.08 0.42 -0.32; Cu 9.08 8.19 -0.32; Cu 3.04 8.19 -0.32; Al 4.68 6.40 0.00; Al -1.36 6.40 0.00; Al 7.71 2.52 0.00; Al 1.66 2.52 0.00; Al 1.66 10.29 0.00; Al 7.71 10.28 0.00"}, "layers": [{"copies": 1, "per_nm²": 0.7, "each_further_copy_eV": {"rev-vdW-DF2": -1.11, "r²SCAN+rVV10": -1.4, "optB88-vdW": -1.14, "RPBE": -0.37, "range": "1.03 eV, 102% of their mean size (0.29 eV without RPBE)", "signs": "agree"}, "in_rev-vdW-DF2": {"copies_by_their_bonds": {"P to 1 Al": 1}, "bonds_to_the_slab_Å": {"P–Al": "2.45"}, "mean_bader_charge_e": -0.03, "work_function_eV": 3.56, "largest_move_of_a_slab_atom_Å": 0.15, "structure_Å": "C 1.00 3.44 3.22; P 1.93 2.19 2.27; C 3.64 2.33 2.89; C 1.31 0.58 2.89"}}, {"copies": 2, "per_nm²": 1.4, "each_further_copy_eV": {"rev-vdW-DF2": -1.06, "r²SCAN+rVV10": -1.28, "optB88-vdW": -1.09, "RPBE": -0.22, "range": "1.06 eV, 116% of their mean size (0.22 eV without RPBE)", "signs": "agree"}, "mean_of_all_copies_eV": {"rev-vdW-DF2": -1.09, "r²SCAN+rVV10": -1.34, "optB88-vdW": -1.11, "RPBE": -0.3}, "in_rev-vdW-DF2": {"copies_by_their_bonds": {"P to 1 Al": 1, "P to 1 Cu": 1}, "bonds_to_the_slab_Å": {"P–Al": "2.45", "P–Cu": "2.28"}, "to_the_nearest_other_copy_Å": "4.55", "mean_bader_charge_e": 0.02, "work_function_eV": 3.0, "largest_move_of_a_slab_atom_Å": 0.24, "structure_Å": "C 7.45 0.48 2.88; P 7.91 2.14 2.27; C 9.59 2.44 2.90; C 6.85 3.27 3.24; C 9.47 7.02 3.14; P 8.76 8.40 2.14; C 9.51 9.85 2.99; C 7.03 8.39 2.76"}}, {"copies": 3, "per_nm²": 2.1, "each_further_copy_eV": {"rev-vdW-DF2": -0.92, "r²SCAN+rVV10": -1.07, "optB88-vdW": -0.97, "RPBE": 0.14, "range": "1.21 eV, 156% of their mean size (0.15 eV without RPBE)", "signs": "differ, but only by RPBE's"}, "mean_of_all_copies_eV": {"rev-vdW-DF2": -1.03, "r²SCAN+rVV10": -1.25, "optB88-vdW": -1.07, "RPBE": -0.15}, "in_rev-vdW-DF2": {"copies_by_their_bonds": {"P to 1 Cu": 2, "P to 1 Al": 1}, "bonds_to_the_slab_Å": {"P–Al": "2.46", "P–Cu": "2.28 to 2.29"}, "to_the_nearest_other_copy_Å": "3.61 to 3.86", "mean_bader_charge_e": 0.01, "work_function_eV": 2.63, "largest_move_of_a_slab_atom_Å": 0.35, "structure_Å": "C 6.37 3.19 3.19; P 5.70 4.56 2.15; C 6.32 6.04 3.04; C 3.95 4.50 2.69; C 1.72 8.59 3.04; P 2.08 10.22 2.30; C 3.78 10.62 2.85; C 1.00 11.36 3.23; C -2.32 4.82 2.66; P -0.69 4.17 2.12; C -0.78 2.46 2.78; C 0.43 4.97 3.34"}}, {"copies": 4, "per_nm²": 2.8, "each_further_copy_eV": {"rev-vdW-DF2": -0.63, "r²SCAN+rVV10": -0.8, "optB88-vdW": -0.72, "RPBE": 0.59, "range": "1.39 eV, 203% of their mean size (0.17 eV without RPBE)", "signs": "differ, but only by RPBE's"}, "mean_of_all_copies_eV": {"rev-vdW-DF2": -0.93, "r²SCAN+rVV10": -1.14, "optB88-vdW": -0.98, "RPBE": 0.03}, "in_rev-vdW-DF2": {"copies_by_their_bonds": {"P to 1 Cu": 3, "P to 1 Al": 1}, "bonds_to_the_slab_Å": {"P–Al": "2.49", "P–Cu": "2.27 to 2.30"}, "to_the_nearest_other_copy_Å": "3.53 to 3.63", "mean_bader_charge_e": 0.0, "work_function_eV": 2.32, "largest_move_of_a_slab_atom_Å": 0.33, "structure_Å": "C 3.85 4.23 2.61; P 5.62 4.20 2.12; C 6.10 2.65 3.01; C 6.40 5.46 3.22; C 1.25 9.43 3.01; P 2.83 8.97 2.19; C 3.47 7.75 3.42; C 3.87 10.42 2.64; C 10.02 10.65 2.83; P 8.28 10.45 2.35; C 7.77 8.93 3.22; C 7.41 11.78 3.26; C -0.23 5.97 3.16; P -0.47 4.44 2.17; C 0.42 3.25 3.26; C -2.22 4.05 2.56"}}, {"copies": 6, "per_nm²": 4.3, "mean_of_all_copies_eV": {"rev-vdW-DF2": -0.31, "r²SCAN+rVV10": -0.39, "optB88-vdW": -0.43, "RPBE": 0.83}, "in_rev-vdW-DF2": {"copies_by_their_bonds": {"P to 1 Cu": 6}, "bonds_to_the_slab_Å": {"P–Cu": "2.29 to 2.36"}, "to_the_nearest_other_copy_Å": "3.11 to 3.14", "mean_bader_charge_e": 0.01, "work_function_eV": 2.25, "largest_move_of_a_slab_atom_Å": 1.49, "structure_Å": "C 7.21 3.78 4.90; P 6.42 4.70 3.48; C 5.10 5.56 4.45; C 7.66 6.04 3.38; C 10.22 7.65 4.90; P 9.44 8.58 3.48; C 8.12 9.44 4.45; C 10.68 9.91 3.39; C 5.31 8.67 2.51; P 3.58 8.97 1.98; C 3.42 10.77 2.21; C 2.75 8.47 3.56; C 2.28 4.79 2.51; P 0.56 5.08 1.98; C 0.40 6.89 2.21; C -0.27 4.59 3.56; C 11.35 0.90 2.52; P 9.62 1.20 1.98; C 9.46 3.00 2.21; C 8.79 0.71 3.56; C 2.08 1.67 4.44; P 3.40 0.82 3.47; C 4.19 -0.10 4.90; C 4.64 2.15 3.37"}}], "denser_layers": "With 7 copies PET-MAD's relaxations left no such layer: a copy rose out of contact with the slab (21 starts); two copies came within bonding distance (11 starts). DFT didn't try that count. Beyond 4 in the cell further copies are unbound against P(CH3)3(g) in every method, so those rows are forced packings. A real layer may saturate well before that, or take up more by rebuilding the face further.", "lower_structures": ["In rev-vdW-DF2, with 6 in the cell, a start in which a copy rose out of contact with the slab ended 2.00 eV a cell lower, so that layer is at best metastable."], "whether_the_methods_agree_on_further_copies": {"margin_eV": 0.05, "on_each_member's_sign": {"agree": 2, "disagree": 2}, "on_each_pair's_order": {"agree": 6, "disagree": 0}}, "doubts": ["Some of these results are doubtful; see the notes after them."], "notes_on_the_results": {"doubts": ["The layer of 5 has no energy. In DFT a copy rose out of contact with the slab.", "With 6 in the cell, atoms of the slab move by up to 1.5 Å, which the listed structures don't show. So those energies include a lifting of atoms or a rebuilding of the face, which wasn't searched for itself. They can lie several eV a cell above the lowest, so no further copy's energy is listed between such a row and the next."]}, "run_times": ["a search for a fragment's layers with the learned potential PET-MAD (176 atoms): 2,948 s on 16 vCPUs (AMD EPYC).", "anneals by molecular dynamics, and relaxations with a learned potential, and not DFT, 6 runs (85 to 150 atoms): 97 to 152 s each on one shared H100.", "relaxations with a learned potential, and not DFT, 6 runs (85 to 150 atoms): 1 to 3 s each on one shared H100.", "rev-vdW-DF2 relaxation of a slab in our DFT code, 30 runs (72 to 150 atoms): 53 to 1,343 s each on 16 vCPUs (AMD EPYC, Intel Xeon).", "rev-vdW-DF2 single point on a slab in our DFT code, with a search for lower electronic states, 7 runs (72 to 150 atoms): 18 to 552 s each on 16 vCPUs (AMD EPYC, Intel Xeon).", "r²SCAN+rVV10 single point on a slab in our DFT code, with a search for lower electronic states, 6 runs (72 to 150 atoms): 151 to 378 s each on 16 vCPUs (AMD EPYC, Intel Xeon).", "optB88-vdW single point on a slab in our DFT code, with a search for lower electronic states, 6 runs (72 to 150 atoms): 32 to 126 s each on 16 vCPUs (AMD EPYC, Intel Xeon).", "RPBE single point on a slab in our DFT code, with a search for lower electronic states, 6 runs (72 to 150 atoms): 27 to 142 s each on 16 vCPUs (AMD EPYC, Intel Xeon)."]}